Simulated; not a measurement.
{"formula": "YSc2Cu", "space_group": "Immm", "property": "relaxed structure and formation energy", "method": {"name": "r²SCAN", "program": "dft", "known_error": "On alloys and other crystals with few anions or none in our tests, it missed measured formation enthalpies by 0.05 eV per atom and volumes by 1.5% on average. Its competing phases and elements may have used any of our builds. Put on one zero, their energies agreed within 0.13 meV per atom in nine of ten, but about one magnetic run in fifty ended in another state."}, "notes": ["A learned potential took the relaxation's first steps, and DFT finished it. No distortion of lower symmetry was looked for, except any that an order of spins or orbitals brings, so the crystal may be unstable against one.", "The hull is built from a list of measured and predicted phases of these elements, in the same method. Most of those were relaxed by a learned potential and then loosely by DFT, which in a few left the potential's cell as it was.", "In our tests the cohesive energies of 22 transition metals missed by 0.4 eV per atom on average, and a compound carries its elements' errors in proportion.", "The states at the Fermi level are averaged over about 0.1 eV.", "The formation energy is relative to hcp Y (ferromagnetic in r²SCAN, unlike the real metal; the moments lower that metal by about 40 meV per Y atom), hcp Sc (ferromagnetic in r²SCAN, unlike the real metal; the moments lower that metal by about 40 meV per Sc atom) and fcc Cu.", "Our list of phases has no other structure of this formula, so none was compared."], "structure": {"cell": {"a": 3.41, "b": 5.039, "c": 10.686}, "sites": [["Y", "2a", 0, 0, 0], ["Sc", "4j", 0.5, 0, 0.2957], ["Cu", "2c", 0.5, 0.5, 0]], "relaxed_in": "r²SCAN", "before_relaxation": {"source": "a calculated one from the Alexandria database", "space_group": "Immm", "cell": {"a": 3.42, "b": 5.044, "c": 10.655}, "sites": [["Y", "2a", 0, 0, 0], ["Sc", "4j", 0.5, 0, 0.2917], ["Cu", "2c", 0.5, 0.5, 0]]}}, "values": {"formation_energy_eV_per_atom": -0.074, "energy_above_hull_meV_per_atom": 80, "cohesive_energy_eV_per_atom": 4.09, "band_gap_eV": 0.0, "states_at_fermi_level_per_eV_per_atom": 1.16, "unenhanced_sommerfeld_coefficient_mJ_per_K2_per_mol_of_atoms": 2.74, "density_g_per_cm3": 4.38, "volume_Å3_per_atom": 22.95, "magnetic_order": "none", "dimensions_of_bonding": 3, "is_polar": false, "nearest_neighbours_Å": {"Sc–Cu": 2.77, "Y–Cu": 3.04}, "neighbours": {"Y": "4 Cu at 3.04 Å, 8 Sc (4 at 3.33 and 4 at 3.59 Å) and 2 Y at 3.41 Å", "Sc": "2 Cu at 2.77 Å (76° apart), 6 Sc (4 at 3.20 and 2 at 3.41 Å) and 4 Y (2 at 3.33 and 2 at 3.59 Å)", "Cu": "4 Sc at 2.77 Å and 4 Y at 3.04 Å"}, "shortest_distances_of_other_pairs_Å": {"Cu–Cu": 3.41}, "lowest_mixture_of_other_formulas": [{"formula": "Sc2Cu", "space_group": "Pnma", "share_of_atoms": 0.75, "formation_energy_eV_per_atom": -0.205, "structure_is_by_analogy": true}, {"formula": "Y", "share_of_atoms": 0.25}], "energy_above_that_mixture_meV_per_atom": 80}, "notes_on_the_results": {"notes": ["No lower state came from starting with parallel or opposed spins."]}, "run_times": {"relaxation_and_ground_state": ["The learned potential PET-MAD, first guess at the structure, which DFT may not use (4 atoms): 11 s on 4 vCPUs (AMD EPYC).", "r²SCAN single point, 13 runs: from 11 s (4 atoms, 576 k-points, light settings) to 41 s (8 atoms, 240 k-points, spin-polarised, light settings) on 4 vCPUs (Intel Xeon), summing to 4.8 min.", "r²SCAN single point, 3 runs (8 atoms, spin-polarised, light settings): from 8 s (240 k-points) to 30 s (288 k-points) on 16 vCPUs (Intel Xeon), summing to 51 s.", "r²SCAN relaxation (4 atoms, 432 k-points, 6 steps): 30 s on 4 vCPUs (Intel Xeon).", "r²SCAN relaxation (4 atoms, 2,560 k-points, 5 steps): 19 s on 16 vCPUs (Intel Xeon).", "r²SCAN single point with band energies (4 atoms, 480 k-points, bands at 408 k-points): 19 s on 4 vCPUs (Intel Xeon).", "Together these used 42 vCPU-minutes."]}}